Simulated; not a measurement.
{"layers_of": "CO", "formula": "CO", "series": "Only the coverage changes.", "face": "Mo(110)", "about": "Part of a network of reactions for the thermal atomic layer deposition of Mo on itself. The slab was cut from the crystal at rev-vdW-DF2's lattice (a = 3.149 Å), and is 6.7 Å thick, with its lowest 50% of atoms held. In rev-vdW-DF2's tests of this slab with Cl, CO and an adatom, a finer k-mesh than the energies' moved an energy of adsorption by up to 0.03 eV (1.5%), a wider cell (where the site was the same) by 0.02 eV (0.8%), and more held layers by 0.02 eV (0.9%), where the percentages are of those energies' mean size. ", "method": "Plane-wave PAW DFT in our DFT code. rev-vdW-DF2 made the structures and vibrations, from starts that learned potentials proposed, and r²SCAN+rVV10, optB88-vdW and RPBE are single points on those structures. optB88-vdW is close kin to rev-vdW-DF2, so their agreement shows little. RPBE has no dispersion, so it binds large fragments too weakly, to the slab and to each other. A star marks what is adsorbed. Energies are electronic, with no zero-point energy unless they say so. PET-MAD ran with D3 dispersion. The slab is Mo64, with its lowest 32 atoms held, in a cell of 1.12 nm² by 22.5 Å, with a dipole correction. Its k-mesh is 2×2 shifted for structures and 3×3 for energies, which are extrapolated from a Gaussian smearing of 0.2 eV. Each energy had a search for lower electronic states. rev-vdW-DF2's also tested for a magnet, and the other methods have spin only where it found one. Each layer is the lowest that was found with every copy whole and touching the slab, and with no atom of the slab over about 1.8 Å from its site. It has to repeat with the cell, so an order that doesn't fit is missed. Copies may not come within bonding distance, of about 1.25 single bonds, except by metal, Si or B atoms, or as bare P. Nothing here tests a layer against breaking up, or against a compound of the film.", "known_errors": ["Against 9 binding energies of H, O and small molecules on Ru, Rh and Ir, derived from measurements, the mean absolute error was 0.33 eV (29% of the mean size) in rev-vdW-DF2, 0.49 (43%) in r²SCAN+rVV10, 0.33 (29%) in optB88-vdW and 0.29 (25%) in RPBE. In rev-vdW-DF2, all of them were too strong. RPBE's error is mostly that of NH₃ and two alkanes, which it binds too weakly or not at all. In rev-vdW-DF2, 7 differences between them of over 0.2 eV (0.61 on average) were 25% off, and 100% had the right sign. So rev-vdW-DF2 missed our pass mark (0.2 eV and 25%, with differences under 50% off and 85% right in sign). Trends between faces are barely tested. No measured case had a halogen, a precursor or a large ligand, or was on Mo or a compound.", "Against the 7 densest layers seen in vacuum on Ru and Rh, the mean absolute error was 0.10 of a layer (17% of the mean size) in rev-vdW-DF2, 0.14 (23%) in r²SCAN+rVV10, 0.10 (17%) in optB88-vdW and 0.08 (14%) in RPBE. Ours end where one more molecule binds by under 30 kT, partly at assumed temperatures, and Cl's and Br's were 56% and 31% too dense in rev-vdW-DF2, though slow sticking may limit the measured ones. Against 2 measured falls of binding with coverage on Ru, the mean absolute error was 0.18 eV (41% of the mean size) in rev-vdW-DF2, 0.15 (34%) in r²SCAN+rVV10, 0.18 (40%) in optB88-vdW and 0.07 (16%) in RPBE. So rev-vdW-DF2 met our pass mark (20% in the layers, and 0.2 eV and 50% in the falls). No measured case was of a large ligand, or on Mo or a compound.", "For 42 random fragments and faces, a search twice as long from another seed differed by 0.010 eV a copy on average over 216 counts (4% of their mean change with coverage), and 0.24 at worst, where no atom of the slab had moved by over 0.8 Å. Where one had, it was 0.037 eV a copy on average over 69 counts (11% of their mean change with coverage), and 0.23 at worst.", "In 54 random cases with no spin in the narrower cells, VASP's r²SCAN+rVV10 gave the changes in a copy's mean energy with coverage within 0.011 eV of this program's on average (2.4% of their mean size), and 0.05 eV at worst."], "search": "At each count the learned potential PET-MAD began 64 to 96 relaxations, of ordered and random arrangements and of changes to the lowest. Another learned potential also ranked the lowest, with short anneals. DFT relaxed up to 5 of each count, and a lower one may exist.", "reaction": "CO(g) → CO*", "how_to_read": "A further copy's energy is the mean for those added since the row before. Structures have z from the clean slab's highest atom. Only the last listed copy vibrates, with everything else still, and it needn't be a typical one.", "clean_face_in_rev-vdW-DF2": {"sides_Å": [[10.91, 0.0], [-3.64, 10.28]], "repeats_of_its_smallest_cell": 16, "work_function_eV": 4.84, "highest_atoms_Å": "Mo 0.00 0.00 -2.14; Mo -0.91 2.57 -2.14; Mo -1.82 5.14 -2.14; Mo -2.73 7.71 -2.14; Mo 2.73 0.00 -2.14; Mo 1.82 2.57 -2.14; Mo 0.91 5.14 -2.14; Mo 0.00 7.71 -2.14; Mo 5.45 0.00 -2.14; Mo 4.54 2.57 -2.14; Mo 3.64 5.14 -2.14; Mo 2.73 7.71 -2.14; Mo 8.18 0.00 -2.14; Mo 7.27 2.57 -2.14; Mo 6.36 5.14 -2.14; Mo 5.45 7.71 -2.14; Mo 0.91 1.28 0.00; Mo 0.00 3.86 0.00; Mo -0.91 6.43 0.00; Mo -1.82 9.00 0.00; Mo 3.64 1.29 0.00; Mo 2.73 3.86 0.00; Mo 1.82 6.43 0.00; Mo 0.91 9.00 0.00; Mo 6.36 1.29 0.00; Mo 5.45 3.86 0.00; Mo 4.54 6.43 0.00; Mo 3.64 9.00 0.00; Mo 9.09 1.29 0.00; Mo 8.18 3.86 0.00; Mo 7.27 6.43 0.00; Mo 6.36 9.00 0.00"}, "layers": [{"copies": 1, "per_nm²": 0.9, "each_further_copy_eV": {"rev-vdW-DF2": -1.97, "r²SCAN+rVV10": -2.19, "optB88-vdW": -1.89, "RPBE": -1.35, "range": "0.84 eV, 45% of their mean size (0.30 eV without RPBE)", "signs": "agree"}, "in_rev-vdW-DF2": {"copies_by_their_bonds": {"C to 3 Mo; O to 2 Mo": 1}, "bonds_to_the_slab_Å": {"C–Mo": "1.97 to 2.33", "O–Mo": "2.30 to 2.35"}, "mean_bader_charge_e": -1.09, "work_function_eV": 4.94, "largest_move_of_a_slab_atom_Å": 0.15, "the_last_copy's_wavenumbers_cm-1": "165 208 294 373 485 1338", "structure_Å": "C 0.46 5.21 1.37; O 0.51 6.36 1.91"}}, {"copies": 4, "per_nm²": 3.6, "each_further_copy_eV": {"rev-vdW-DF2": -2.08, "r²SCAN+rVV10": -2.32, "optB88-vdW": -1.99, "RPBE": -1.45, "range": "0.87 eV, 44% of their mean size (0.33 eV without RPBE)", "signs": "agree"}, "mean_of_all_copies_eV": {"rev-vdW-DF2": -2.05, "r²SCAN+rVV10": -2.29, "optB88-vdW": -1.97, "RPBE": -1.43}, "in_rev-vdW-DF2": {"copies_by_their_bonds": {"C to 3 Mo; O to 2 Mo": 4}, "bonds_to_the_slab_Å": {"C–Mo": "1.97 to 2.32", "O–Mo": "2.29 to 2.37"}, "to_the_nearest_other_copy_Å": "4.43", "mean_bader_charge_e": -1.09, "work_function_eV": 5.3, "largest_move_of_a_slab_atom_Å": 0.16, "the_last_copy's_wavenumbers_cm-1": "159 221 306 390 500 1331", "structure_Å": "C 0.64 5.50 1.39; O -0.43 5.05 1.92; C 2.46 0.36 1.39; O 1.38 -0.09 1.92; C 7.92 0.36 1.39; O 6.84 -0.09 1.92; C 6.10 5.50 1.39; O 5.02 5.05 1.92"}}, {"copies": 6, "per_nm²": 5.3, "each_further_copy_eV": {"rev-vdW-DF2": -1.74, "r²SCAN+rVV10": -1.88, "optB88-vdW": -1.71, "RPBE": -1.3, "range": "0.58 eV, 35% of their mean size (0.17 eV without RPBE)", "signs": "agree"}, "mean_of_all_copies_eV": {"rev-vdW-DF2": -1.95, "r²SCAN+rVV10": -2.16, "optB88-vdW": -1.88, "RPBE": -1.39}, "in_rev-vdW-DF2": {"copies_by_their_bonds": {"C to 3 Mo; O to 2 Mo": 3, "C to 3 Mo; O to 1 Mo": 1, "C to 1 Mo": 1, "C to 2 Mo": 1}, "bonds_to_the_slab_Å": {"C–Mo": "1.96 to 2.67", "O–Mo": "2.25 to 2.41"}, "to_the_nearest_other_copy_Å": "2.99 to 3.56", "mean_bader_charge_e": -0.83, "work_function_eV": 5.74, "largest_move_of_a_slab_atom_Å": 0.17, "the_last_copy_is_bonded": "C to 2 Mo", "the_last_copy's_wavenumbers_cm-1": "58 83 343 381 406 1846", "structure_Å": "C 9.22 5.23 1.49; O 8.74 4.33 2.22; C 4.60 10.00 1.35; O 5.70 10.36 1.90; C -1.18 10.76 1.42; O -2.22 10.32 1.98; C 3.11 5.21 1.41; O 3.20 6.35 1.96; C 6.43 7.01 1.91; O 6.08 7.24 3.00; C 5.67 2.12 1.87; O 5.39 2.55 2.93"}}, {"copies": 8, "per_nm²": 7.1, "each_further_copy_eV": {"rev-vdW-DF2": -1.75, "r²SCAN+rVV10": -1.77, "optB88-vdW": -1.72, "RPBE": -1.4, "range": "0.37 eV, 22% of their mean size (0.05 eV without RPBE)", "signs": "agree"}, "mean_of_all_copies_eV": {"rev-vdW-DF2": -1.9, "r²SCAN+rVV10": -2.06, "optB88-vdW": -1.84, "RPBE": -1.39}, "in_rev-vdW-DF2": {"copies_by_their_bonds": {"C to 3 Mo": 8}, "bonds_to_the_slab_Å": {"C–Mo": "2.04 to 2.51"}, "to_the_nearest_other_copy_Å": "2.86 to 2.87", "mean_bader_charge_e": -0.63, "work_function_eV": 6.35, "largest_move_of_a_slab_atom_Å": 0.17, "the_last_copy's_wavenumbers_cm-1": "84 103 327 359 377 1718", "structure_Å": "C 4.40 10.59 1.63; O 3.99 10.16 2.65; C 8.95 5.46 1.63; O 8.54 5.02 2.66; C 3.49 5.46 1.63; O 3.08 5.02 2.66; C -1.05 10.60 1.63; O -1.46 10.16 2.66; C -0.76 2.26 1.63; O -0.35 2.69 2.66; C 0.15 7.40 1.63; O 0.56 7.82 2.66; C 4.69 2.26 1.63; O 5.10 2.69 2.66; C 5.60 7.40 1.63; O 6.01 7.83 2.66"}}, {"copies": 10, "per_nm²": 8.9, "each_further_copy_eV": {"rev-vdW-DF2": -1.62, "r²SCAN+rVV10": -1.72, "optB88-vdW": -1.66, "RPBE": -1.13, "range": "0.59 eV, 38% of their mean size (0.10 eV without RPBE)", "signs": "agree"}, "mean_of_all_copies_eV": {"rev-vdW-DF2": -1.84, "r²SCAN+rVV10": -1.99, "optB88-vdW": -1.8, "RPBE": -1.34}, "in_rev-vdW-DF2": {"copies_by_their_bonds": {"C to 3 Mo": 6, "C to 1 Mo": 3, "C to 2 Mo": 1}, "bonds_to_the_slab_Å": {"C–Mo": "2.02 to 2.70"}, "to_the_nearest_other_copy_Å": "2.58 to 3.23", "mean_bader_charge_e": -0.49, "work_function_eV": 6.42, "largest_move_of_a_slab_atom_Å": 0.19, "the_last_copy_is_bonded": "C to 3 Mo", "the_last_copy's_wavenumbers_cm-1": "105 133 333 375 401 1836", "structure_Å": "C 8.19 1.24 1.97; O 7.96 1.24 3.11; C 9.05 5.30 1.59; O 8.59 4.71 2.53; C 0.05 7.50 1.61; O 0.48 8.00 2.61; C 5.32 1.95 1.75; O 4.92 2.22 2.82; C 5.37 5.69 1.79; O 5.70 5.40 2.88; C 7.14 8.43 1.88; O 7.48 8.17 2.96; C 3.77 8.40 2.03; O 3.82 8.19 3.16; C 2.02 0.54 1.73; O 2.41 0.25 2.80; C 2.38 4.51 1.95; O 2.21 4.82 3.05; C -0.01 2.13 1.82; O -0.20 2.53 2.91"}}, {"copies": 12, "per_nm²": 10.7, "each_further_copy_eV": {"rev-vdW-DF2": -1.65, "r²SCAN+rVV10": -1.77, "optB88-vdW": -1.67, "RPBE": -1.03, "range": "0.74 eV, 48% of their mean size (0.12 eV without RPBE)", "signs": "agree"}, "mean_of_all_copies_eV": {"rev-vdW-DF2": -1.81, "r²SCAN+rVV10": -1.95, "optB88-vdW": -1.78, "RPBE": -1.29}, "in_rev-vdW-DF2": {"copies_by_their_bonds": {"C to 1 Mo": 8, "C to 3 Mo": 4}, "bonds_to_the_slab_Å": {"C–Mo": "2.02 to 2.58"}, "to_the_nearest_other_copy_Å": "3.02 to 3.15", "mean_bader_charge_e": -0.4, "work_function_eV": 6.63, "largest_move_of_a_slab_atom_Å": 0.12, "the_last_copy_is_bonded": "C to 3 Mo", "the_last_copy's_wavenumbers_cm-1": "112 123 353 390 404 1820", "structure_Å": "C 7.94 3.95 2.09; O 7.86 3.98 3.24; C 6.60 6.87 1.97; O 6.40 7.00 3.11; C 0.67 9.09 2.09; O 0.59 9.12 3.24; C -0.04 1.94 1.74; O -0.41 2.20 2.82; C 4.78 4.30 1.97; O 4.59 4.43 3.11; C 9.05 -0.63 1.74; O 8.68 -0.37 2.82; C 2.96 1.73 1.97; O 2.77 1.86 3.11; C 3.60 7.08 1.74; O 3.22 7.34 2.82; C 6.13 1.38 2.09; O 6.04 1.41 3.24; C -1.15 6.52 2.09; O -1.23 6.55 3.24; C -2.49 9.44 1.97; O -2.69 9.57 3.11; C 1.78 4.51 1.74; O 1.40 4.77 2.82"}}, {"copies": 14, "per_nm²": 12.5, "each_further_copy_eV": {"rev-vdW-DF2": -1.04, "r²SCAN+rVV10": -1.18, "optB88-vdW": -0.96, "RPBE": -0.12, "range": "1.06 eV, 128% of their mean size (0.22 eV without RPBE)", "signs": "agree"}, "mean_of_all_copies_eV": {"rev-vdW-DF2": -1.7, "r²SCAN+rVV10": -1.84, "optB88-vdW": -1.67, "RPBE": -1.12}, "in_rev-vdW-DF2": {"copies_by_their_bonds": {"C to 1 Mo": 6, "C to 2 Mo": 4, "C to 3 Mo": 4}, "bonds_to_the_slab_Å": {"C–Mo": "2.03 to 2.60"}, "to_the_nearest_other_copy_Å": "2.58 to 2.86", "mean_bader_charge_e": -0.38, "work_function_eV": 6.69, "largest_move_of_a_slab_atom_Å": 0.18, "the_last_copy_is_bonded": "C to 1 Mo", "the_last_copy's_wavenumbers_cm-1": "116 155 337 393 431 1951", "structure_Å": "C 3.90 7.27 1.85; O 3.72 7.56 2.97; C -1.11 4.50 1.80; O -1.44 4.59 2.92; C -1.55 7.27 1.85; O -1.73 7.56 2.97; C 4.34 4.50 1.80; O 4.01 4.59 2.92; C 7.04 0.45 1.84; O 7.23 0.16 2.96; C 9.65 1.54 2.04; O 9.80 1.66 3.18; C 4.19 1.54 2.04; O 4.35 1.66 3.18; C 6.75 6.16 2.04; O 6.60 6.04 3.18; C 1.59 0.45 1.84; O 1.77 0.16 2.96; C 6.58 3.21 1.80; O 6.91 3.12 2.92; C 6.39 8.99 2.08; O 6.40 8.99 3.23; C 0.93 8.99 2.08; O 0.94 8.99 3.23; C 1.13 3.21 1.80; O 1.46 3.12 2.92; C 1.30 6.16 2.04; O 1.15 6.04 3.18"}}, {"copies": 16, "per_nm²": 14.3, "each_further_copy_eV": {"rev-vdW-DF2": -1.21, "r²SCAN+rVV10": -1.52, "optB88-vdW": -1.06, "RPBE": -0.14, "range": "1.38 eV, 140% of their mean size (0.46 eV without RPBE)", "signs": "agree"}, "mean_of_all_copies_eV": {"rev-vdW-DF2": -1.64, "r²SCAN+rVV10": -1.8, "optB88-vdW": -1.59, "RPBE": -1.0}, "in_rev-vdW-DF2": {"copies_by_their_bonds": {"C to 3 Mo": 16}, "bonds_to_the_slab_Å": {"C–Mo": "2.03 to 2.69"}, "to_the_nearest_other_copy_Å": "2.72 to 2.73", "mean_bader_charge_e": -0.4, "work_function_eV": 7.2, "largest_move_of_a_slab_atom_Å": 0.09, "the_last_copy's_wavenumbers_cm-1": "175 224 351 412 469 1897", "structure_Å": "C 1.02 -0.72 1.87; O 0.87 -0.61 3.02; C 0.11 9.56 1.87; O -0.04 9.67 3.02; C -1.71 7.00 1.87; O -1.86 7.10 3.02; C 3.74 6.99 1.87; O 3.59 7.10 3.02; C 1.02 6.99 1.87; O 0.87 7.10 3.02; C -0.80 4.42 1.87; O -0.95 4.53 3.02; C -3.53 4.43 1.87; O -3.68 4.53 3.01; C 4.65 4.42 1.87; O 4.50 4.53 3.02; C 1.93 4.42 1.87; O 1.78 4.53 3.02; C 0.11 1.85 1.87; O -0.04 1.96 3.02; C -2.62 1.86 1.87; O -2.77 1.96 3.01; C 5.56 1.85 1.87; O 5.41 1.96 3.02; C 2.84 1.85 1.87; O 2.68 1.96 3.02; C -5.35 9.57 1.87; O -5.50 9.68 3.01; C 2.83 9.56 1.87; O 2.68 9.67 3.02; C -4.44 7.00 1.87; O -4.59 7.11 3.01"}}, {"copies": 17, "per_nm²": 15.2, "each_further_copy_eV": {"rev-vdW-DF2": 2.44, "r²SCAN+rVV10": 2.6, "optB88-vdW": 2.43, "RPBE": 3.41, "range": "0.98 eV, 36% of their mean size (0.17 eV without RPBE)", "signs": "agree"}, "mean_of_all_copies_eV": {"rev-vdW-DF2": -1.4, "r²SCAN+rVV10": -1.54, "optB88-vdW": -1.35, "RPBE": -0.74}, "in_rev-vdW-DF2": {"copies_by_their_bonds": {"C to 1 Mo": 11, "C to 2 Mo": 4, "C to 3 Mo": 2}, "bonds_to_the_slab_Å": {"C–Mo": "2.02 to 2.63"}, "to_the_nearest_other_copy_Å": "2.33 to 2.69", "mean_bader_charge_e": -0.35, "work_function_eV": 6.94, "largest_move_of_a_slab_atom_Å": 0.13, "the_last_copy_is_bonded": "C to 1 Mo", "the_last_copy's_wavenumbers_cm-1": "198 243 359 433 502 1936", "structure_Å": "C 8.90 1.05 2.11; O 8.84 0.92 3.25; C 3.65 3.07 1.79; O 3.78 2.98 2.95; C 1.36 7.35 1.86; O 1.28 7.55 3.00; C -3.49 9.53 1.82; O -3.42 9.62 2.98; C 7.49 6.67 2.10; O 7.56 6.79 3.24; C 3.81 6.44 2.00; O 3.64 6.42 3.15; C 6.27 1.96 2.02; O 6.23 2.07 3.17; C -0.19 3.03 1.99; O -0.23 2.89 3.14; C 5.68 4.68 1.99; O 5.72 4.82 3.13; C -0.79 5.75 2.02; O -0.74 5.64 3.17; C 3.05 9.55 1.94; O 2.94 9.61 3.09; C 1.67 1.27 2.00; O 1.84 1.29 3.14; C 5.34 8.47 1.83; O 5.27 8.38 2.99; C 4.12 0.37 1.85; O 4.21 0.17 2.99; C 8.20 3.85 2.13; O 8.20 3.86 3.28; C 1.83 4.65 1.80; O 1.71 4.74 2.95; C -1.21 8.45 1.93; O -1.09 8.39 3.08"}}, {"copies": 20, "per_nm²": 17.8, "each_further_copy_eV": {"rev-vdW-DF2": 1.37, "r²SCAN+rVV10": 1.3, "optB88-vdW": 1.62, "RPBE": 2.67, "range": "1.37 eV, 79% of their mean size (0.32 eV without RPBE)", "signs": "agree"}, "mean_of_all_copies_eV": {"rev-vdW-DF2": -0.98, "r²SCAN+rVV10": -1.12, "optB88-vdW": -0.91, "RPBE": -0.23}, "in_rev-vdW-DF2": {"copies_by_their_bonds": {"C to 2 Mo": 20}, "bonds_to_the_slab_Å": {"C–Mo": "2.03 to 2.53"}, "to_the_nearest_other_copy_Å": "2.33 to 2.39", "mean_bader_charge_e": -0.37, "work_function_eV": 7.17, "largest_move_of_a_slab_atom_Å": 0.14, "the_last_copy's_wavenumbers_cm-1": "266 324 400 477 501 1907", "structure_Å": "C 6.95 8.10 1.87; O 7.03 7.97 3.02; C -0.54 4.78 1.88; O -0.63 4.90 3.03; C -2.36 9.92 1.88; O -2.44 10.05 3.03; C 2.30 9.01 1.80; O 2.30 9.01 2.97; C 5.50 6.01 1.84; O 5.57 5.93 2.99; C 1.82 4.29 1.86; O 1.75 4.38 3.01; C 8.77 2.95 1.87; O 8.85 2.83 3.02; C 9.67 0.38 1.87; O 9.76 0.26 3.02; C 2.73 1.72 1.86; O 2.66 1.80 3.01; C 3.21 6.43 1.80; O 3.21 6.44 2.97; C 4.59 8.58 1.84; O 4.66 8.50 2.99; C 6.40 3.44 1.84; O 6.47 3.36 2.99; C 5.02 1.29 1.80; O 5.02 1.29 2.97; C 0.37 2.21 1.88; O 0.28 2.33 3.03; C 4.12 3.86 1.80; O 4.11 3.87 2.97; C 7.31 0.87 1.84; O 7.38 0.79 2.99; C -1.45 7.35 1.88; O -1.54 7.48 3.03; C 7.86 5.53 1.87; O 7.94 5.40 3.02; C 0.91 6.86 1.86; O 0.84 6.95 3.01; C 0.00 9.43 1.86; O -0.07 9.52 3.01"}}], "denser_layers": "The search stopped once further copies bound over 3.5 eV more weakly than a lone one on PET-MAD. Beyond 16 in the cell further copies are unbound against CO(g) in every method, so those rows are forced packings. A real layer may saturate well before that.", "unevenness": "In rev-vdW-DF2 these counts lie above patches of a thinner and a denser layer: 17 (0.80 eV a cell). Either the copies gather into islands, or the cell or the search missed a lower arrangement.", "whether_the_methods_agree_on_further_copies": {"margin_eV": 0.05, "on_each_member's_sign": {"agree": 10, "disagree": 0}, "on_each_pair's_order": {"agree": 37, "disagree": 2, "too_close_to_tell": 6}}, "run_times": ["a search for a fragment's layers with the learned potential PET-MAD (104 atoms): 2,762 s on 16 vCPUs (AMD EPYC).", "anneals by molecular dynamics, and relaxations with a learned potential, and not DFT, 10 runs (66 to 104 atoms): 84 to 147 s each on one shared H100.", "relaxations with a learned potential, and not DFT, 10 runs (66 to 104 atoms): 1 to 2 s each on one shared H100.", "rev-vdW-DF2 relaxation of a slab in our DFT code, 43 runs (64 to 104 atoms): 29 to 297 s each on 16 vCPUs (AMD EPYC).", "rev-vdW-DF2 single point on a slab in our DFT code, with a search for lower electronic states, 12 runs (64 to 104 atoms): 19 to 307 s each on 16 vCPUs (AMD EPYC).", "r²SCAN+rVV10 single point on a slab in our DFT code, with a search for lower electronic states, 11 runs (64 to 104 atoms): 108 to 146 s each on 16 vCPUs (AMD EPYC).", "optB88-vdW single point on a slab in our DFT code, with a search for lower electronic states, 11 runs (64 to 104 atoms): 37 to 57 s each on 16 vCPUs (AMD EPYC).", "RPBE single point on a slab in our DFT code, with a search for lower electronic states, 11 runs (64 to 104 atoms): 32 to 42 s each on 16 vCPUs (AMD EPYC).", "rev-vdW-DF2 force constants of an adsorbate by finite differences in our DFT code, 10 runs (66 to 104 atoms): 145 to 275 s each on 16 vCPUs (AMD EPYC)."]}